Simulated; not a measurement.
{"step": "CH3* + O* → CH2* + OH*", "face": "Ru(10-11)", "about": "Part of a network of reactions for the thermal atomic layer deposition of Ru on itself. The slab was cut from the crystal at rev-vdW-DF2's lattice (a = 2.711, c = 4.276 Å), and is 6.5 Å thick, with its lowest 50% of atoms held. In rev-vdW-DF2 its surface energy is 10% above that of the lowest face that was tried, (0001). In rev-vdW-DF2's tests of this slab with Cl, CO and an adatom, a finer k-mesh than the energies' moved an energy of adsorption by up to 0.02 eV (1.0%), a wider cell (where the site was the same) by 0.008 eV (0.4%), and more held layers by 0.09 eV (4.8%), where the percentages are of those energies' mean size.", "method": "Plane-wave PAW DFT in our DFT code. rev-vdW-DF2 made the structures and vibrations, from starts that learned potentials proposed, and r²SCAN+rVV10, optB88-vdW and RPBE are single points on those structures. optB88-vdW is close kin to rev-vdW-DF2, so their agreement shows little, and RPBE has no dispersion, so it binds large fragments too weakly. A star marks what is adsorbed. Each fragment is alone in its cell on a clean face, where a film that grows is crowded and rough. Energies are electronic, with no zero-point energy unless they say so. The slab is Ru56, with its lowest 28 atoms held, in a cell of 0.93 nm² by 22.5 Å, with a dipole correction. Its k-mesh is 2×2 shifted for structures and 3×3 for energies, which are extrapolated from a Gaussian smearing of 0.2 eV. Each energy had a search for lower electronic states. rev-vdW-DF2's also tested for a magnet, and the other methods have spin only where it found one. Wavenumbers are with the slab held still, so by the reduced mass the stretch of a bond to one of its atoms is too low, by up to about half where that atom is much the lighter. Reactants and products are each at their lowest found, and apart, from runs that aren't among those timed here. Atoms count as bonded within 1.22 times the sum of their covalent radii plus 0.1 Å, and hollows of different stacking aren't told apart.", "search": "The learned potential PET-MAD began 18 scans and 40 guesses with the bonds half made, and refined the lowest, which it also tried at 24 other places. Another learned potential climbed from 32 copies of the lowest tops. DFT tried 2 of the lowest paths, and a lower one may exist. Moves between sites and conformers are taken to be faster than the step. One calculator jumped between all these structures, which is the likely cause of any warning on its trajectory's energy.", "known_errors": ["Against 15 barriers of small molecules on Ru, Rh, Ir and NiAl, derived from measurements (three are those of functionals that match molecular beams, one of them RPBE), the mean absolute error was 0.41 eV (46% of the mean size) in rev-vdW-DF2, 0.50 (55%) in r²SCAN+rVV10, 0.35 (39%) in optB88-vdW and 0.16 (18%) in RPBE. On average rev-vdW-DF2 put the 7 from the gas 0.56 eV (77%) too low, the 5 splittings on the surface 0.29 eV (31%) too low and the 3 recombinations 0.28 eV (22%) too high. In rev-vdW-DF2, 29 differences between them of over 0.2 eV (0.87 on average) were 58% off, and 86% had the right sign. So rev-vdW-DF2 missed our pass mark (0.2 eV and 25%, with differences under 50% off and 85% right in sign). RPBE met it. Trends between faces are barely tested. No measured case had a halogen, a precursor or a large ligand, or was on Mo or a silicide.", "A random 162 steps were searched again on PET-MAD alone, about three times as hard and from another seed. In rev-vdW-DF2 its top was over 0.1 eV lower (about 14% of a typical barrier) in 24, and that much higher in 11. Only 10 of the lower ones were converged saddles that lead to the products, and those were at most 0.5 eV lower.", "As a test of the program alone, VASP made r²SCAN+rVV10 single points on the same structures for 1099 steps of smaller fragments without spin. Its barriers differed from our DFT code's by a mean 0.004 eV (0.6% of their mean size), and by at most 0.03."], "outcome": "The top is a saddle that was converged on DFT's forces, with a negative curvature along its mode. DFT relaxations from its two sides gave the structures before and after it. Those could stop at 0.05 eV/Å, so either may be a shelf and no true minimum.", "top_above_the_reactants_eV": {"rev-vdW-DF2": 1.37, "r²SCAN+rVV10": 1.44, "optB88-vdW": 1.4, "RPBE": 1.44, "range": "0.07 eV, 5% of their mean size (0.07 eV without RPBE)"}, "reaction_energy_eV": {"rev-vdW-DF2": 0.31, "r²SCAN+rVV10": 0.27, "optB88-vdW": 0.34, "RPBE": 0.37, "range": "0.10 eV, 31% of their mean size (0.07 eV without RPBE)", "signs": "agree"}, "rates": {"about": "By transition-state theory, at kT/h over the highest in free energy of the top and the two sides, with no tunnelling, diffusion or count of equivalent paths. Where two fragments meet, a constant is per site, and is to be multiplied by both coverages. The adsorbate's atoms vibrate harmonically on a rigid slab, with imaginary modes and those under 50 cm⁻¹ raised to that, which understates the entropy of what is loosely bound.", "°C": [200, 300, 400], "forward": {"rev-vdW-DF2_zero_point_change_to_the_top_eV": -0.14, "rev-vdW-DF2_prefactor_over_the_top_at_300_°C_per_s": "5.7e+12", "log10_rate_constant_per_s": {"rev-vdW-DF2": [-0.3, 2.0, 3.6], "r²SCAN+rVV10": [-1.1, 1.3, 3.1], "optB88-vdW": [-0.7, 1.7, 3.4], "RPBE": [-1.1, 1.4, 3.1], "range": [0.8, 0.7, 0.5], "range_without_RPBE": [0.8, 0.7, 0.5]}}, "backward": {"rev-vdW-DF2_zero_point_change_to_the_top_eV": -0.12, "rev-vdW-DF2_prefactor_over_the_top_at_300_°C_per_s": "5.3e+12", "log10_rate_constant_per_s": {"rev-vdW-DF2": [2.8, 4.6, 5.8], "r²SCAN+rVV10": [1.5, 3.5, 4.9], "optB88-vdW": [2.8, 4.5, 5.7], "RPBE": [2.6, 4.4, 5.6], "range": [1.3, 1.1, 0.9], "range_without_RPBE": [1.3, 1.1, 0.9]}}}, "in_rev-vdW-DF2": {"apart": {"CH3*": "C to 3 Ru", "O*": "O to 3 Ru", "CH2*": "C to 3 Ru; H to 1 Ru", "OH*": "O to 3 Ru"}, "along_the_path": {"before": {"eV_against_the_top_on_the_structures_mesh": -1.16, "parting_C1–H4_Å": 1.13, "forming_H4–O5_Å": 3.68, "bonded": "C to 3 Ru; O to 3 Ru"}, "top": {"eV_against_the_top_on_the_structures_mesh": 0.0, "parting_C1–H4_Å": 1.39, "forming_H4–O5_Å": 1.34, "bonded": "C to 3 Ru; H to 1 Ru; O to 2 Ru"}, "after": {"eV_against_the_top_on_the_structures_mesh": -0.72, "parting_C1–H4_Å": 2.35, "forming_H4–O5_Å": 0.98, "bonded": "C to 3 Ru; H to 1 Ru; O to 2 Ru"}}, "at_the_top": {"bonds_to_the_slab_Å": {"C1–Ru(s)": [2.15, 2.21, 2.25], "H3–Ru(s)": [1.92], "O5–Ru(s)": [1.97, 1.99]}, "own_bonds_Å": {"C1–H2": 1.1, "C1–H3": 1.18, "C1–H4": 1.39}, "bader_charge_e": -1.04, "bader_charges_e": {"C1": -0.6, "H2": 0.08, "H3": 0.01, "H4": 0.36, "O5": -0.9}, "work_function_eV": {"clean": 5.2, "with_it": 5.03}, "d_band_centre_of_the_bonded_atoms_when_clean_eV": -1.38, "largest_move_of_a_slab_atom_Å": 0.11, "wavenumbers_cm-1": "1517i 214 256 350 404 428 495 559 593 631 1140 1224 1416 2176 2958", "structure_Å": "C1 0.00 0.00 1.38; H2 0.42 0.28 2.36; H3 -0.30 -1.12 1.60; H4 -1.36 0.27 1.46; O5 -2.67 0.01 1.40; Ru(s) -0.43 -1.45 -0.29; Ru(s) -0.45 1.31 -0.27; Ru(s) 1.77 -0.03 0.05; Ru(s) -3.12 1.39 0.08; Ru(s) -3.10 -1.43 0.09"}}, "run_times": ["a search for a fragment's poses with the learned potential PET-MAD (60 atoms): 90 s on 16 vCPUs (AMD EPYC).", "a search for a step's saddles with the learned potential PET-MAD (61 atoms): 885 s on 16 vCPUs (Intel Xeon).", "rev-vdW-DF2 search for a saddle and its ends in our DFT code, with the learned potential PET-MAD choosing the steps (61 atoms): 569 s on 16 vCPUs (AMD EPYC).", "rev-vdW-DF2 relaxation of a slab in our DFT code (56 atoms): 27 s on 16 vCPUs (AMD EPYC).", "rev-vdW-DF2 single point on a slab in our DFT code, with a search for lower electronic states, 3 runs (56 to 61 atoms): 19 to 218 s each on 16 vCPUs (AMD EPYC).", "r²SCAN+rVV10 single point on a slab in our DFT code, with a search for lower electronic states, 2 runs (56 to 61 atoms): 134 to 248 s each on 16 vCPUs (AMD EPYC, Intel Xeon).", "optB88-vdW single point on a slab in our DFT code, with a search for lower electronic states, 2 runs (56 to 61 atoms): 38 to 45 s each on 16 vCPUs (AMD EPYC).", "RPBE single point on a slab in our DFT code, with a search for lower electronic states, 2 runs (56 to 61 atoms): 45 to 65 s each on 16 vCPUs (AMD EPYC, Intel Xeon).", "searches for saddles and their ends with a learned potential, and not DFT (61 atoms): 13 s on one shared H100.", "rev-vdW-DF2 force constants of an adsorbate by finite differences in our DFT code (61 atoms): 280 s on 16 vCPUs (AMD EPYC)."]}